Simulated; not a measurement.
{"material": "amorphous As₃₅Ge₁₅Se₅₀", "nominal_atomic_percent": {"As": 35.0, "Ge": 15.0, "Se": 50.0}, "how_its_cells_were_made": "A learned potential (a NEP) cooled 6 melts of about 100 atoms (starting temperature 1200 K) at 0.7 K/ps, under 0.3 GPa, and another, PET-MAD, annealed them. VASP, in r²SCAN+rVV10 without spin, then relaxed each glass's atoms and volume at 0 K. The melts were cooled under a load, which was chosen to bring six trial glasses near their measured densities. So fast a quench leaves more disorder than a real glass has, and the composition may really crystallise or unmix.", "cell": "Number 5 of 6. One cell's values scatter about the glass's.", "atoms_in_the_cell": {"As": 34, "Ge": 15, "Se": 49}, "structure": {"method": "A learned potential's quench, last relaxed in r²SCAN+rVV10 by our DFT code.", "cubic_cell_side_angstrom": 14.124, "positions_angstrom": {"As": [[5.9, 4.93, 7.57], [0.02, 8.72, 1.85], [7.21, 0.85, 12.05], [6.91, 0.94, 2.31], [5.4, 5.98, 3.89], [12.26, 5.76, 8.99], [13.55, 5.76, 11.11], [6.5, 9.39, 11.88], [3.95, 3.98, 4.21], [9.86, 12.29, 3.73], [4.04, 10.49, 13.95], [9.11, 1.31, 1.31], [4.32, 12.14, 4.78], [3.05, 7.55, 12.9], [8.0, 12.27, 5.43], [11.53, 8.12, 9.01], [10.42, 6.98, 5.34], [8.87, 8.46, 12.16], [0.3, 13.68, 0.38], [3.88, 3.7, 1.69], [12.64, 1.04, 3.34], [9.66, 10.56, 13.34], [9.15, 7.44, 8.94], [4.65, 11.52, 8.41], [12.15, 8.36, 6.67], [13.09, 3.43, 11.93], [12.36, 3.53, 3.3], [8.15, 12.04, 1.93], [1.51, 10.86, 7.0], [0.54, 11.54, 3.45], [2.02, 7.2, 1.81], [10.15, 0.62, 3.49], [3.88, 10.3, 6.34], [2.16, 2.01, 2.16]], "Ge": [[0.58, 3.99, 2.56], [7.27, 2.67, 3.98], [9.05, 4.9, 13.22], [7.26, 13.96, 9.02], [12.34, 5.88, 0.4], [10.93, 13.46, 9.73], [13.53, 1.68, 8.56], [9.07, 10.25, 6.36], [5.73, 2.36, 0.69], [12.96, 11.22, 11.93], [2.94, 11.06, 3.06], [2.36, 9.25, 11.17], [3.8, 6.23, 9.64], [0.57, 4.31, 6.12], [11.08, 2.89, 10.66]], "Se": [[11.38, 2.67, 8.32], [6.17, 6.22, 9.63], [9.21, 9.9, 1.5], [9.22, 5.91, 7.12], [6.94, 2.0, 9.9], [5.56, 13.52, 7.41], [1.72, 1.45, 14.0], [9.47, 4.67, 10.86], [3.58, 12.4, 1.16], [0.91, 12.7, 5.51], [9.27, 2.05, 5.17], [12.0, 10.41, 13.95], [5.37, 2.38, 5.32], [1.47, 5.85, 3.83], [12.12, 7.11, 12.55], [9.38, 13.58, 7.94], [6.36, 10.92, 4.22], [0.59, 2.53, 10.43], [7.5, 4.93, 3.29], [0.89, 1.91, 6.81], [10.42, 0.76, 11.56], [0.04, 9.57, 10.63], [9.39, 13.33, 0.26], [4.96, 0.94, 13.05], [5.49, 7.52, 13.0], [10.96, 11.24, 10.56], [0.43, 4.99, 0.37], [12.53, 1.01, 0.95], [6.96, 3.68, 13.17], [3.07, 8.44, 9.04], [2.82, 5.53, 11.67], [11.41, 10.63, 6.51], [5.59, 6.84, 6.09], [12.23, 7.3, 2.29], [3.52, 4.51, 8.05], [0.02, 9.3, 4.18], [0.31, 5.96, 7.92], [8.87, 8.64, 4.63], [2.36, 12.25, 8.77], [10.72, 4.09, 0.58], [12.3, 4.18, 5.55], [13.99, 13.39, 12.14], [3.21, 11.35, 11.86], [13.08, 13.46, 8.76], [3.63, 8.79, 2.85], [6.35, 11.01, 13.69], [8.61, 7.08, 14.08], [6.99, 12.73, 10.99], [8.02, 9.53, 8.35]]}}, "density": {"method": "The volume that VASP's r²SCAN+rVV10 gave after the learned potential's quench.", "known_error": "It was about 4% under the measured density in 32 chalcogenide glasses and films.", "g_per_cm3": 4.42}, "thermal_conductivity": {"method": "Calculated by the harmonic theory of Allen and Feldman, in r²SCAN+rVV10 without spin, by our plane-wave PAW DFT code. That relaxed the cell's atoms again at its volume, to 0.003 eV/Å, and found its force constants by perturbation theory, at 300 eV and Γ. They were interpolated to 4×4×4 wavevectors, with the long-ranged forces of the Born charges. A mode's diffusivity sums its couplings to the others by the heat flux, and we gave that sum's delta function a Gaussian's standard deviation of 0.43 meV, which is four spacings of the lower half of the modes. The modes have Bose–Einstein statistics, and the structure is frozen at every temperature. Anharmonicity, the long free paths of sound waves, any electrons' heat and a film's interfaces are left out.", "known_error": "It usually reads low, and it failed its check on changes. For about 35 chalcogenide glasses and films at room temperature, it gave a median of about 0.75 of the measured value, and 0.6 to 1.15 for eight in ten. Most bulk selenides read about 0.7, as did Ge₂Sb₂Te₅, the best-measured film, while one laboratory's films and two Te-rich glasses mostly read high. It followed the changes among bulk Ge–Ga–Se glasses, but among like tellurides it did worse than assuming none. Other temperatures are unchecked, and many such glasses soften or crystallise below 600 K.", "at_300_k_w_per_m_k": 0.163, "along_x_y_and_z_at_300_k_w_per_m_k": [0.178, 0.155, 0.155], "by_temperature_w_per_m_k": {"100 K": 0.144, "150 K": 0.155, "200 K": 0.159, "250 K": 0.161, "300 K": 0.163, "400 K": 0.164, "500 K": 0.165, "600 K": 0.165}}, "dielectric_response": {"method": "Perturbation theory in r²SCAN+rVV10 by our DFT code, on one shifted k-point, with the ions' part from the harmonic modes at Γ. One soft mode can dominate that part in a cell.", "known_error": "These weren't checked against measurements, and defect levels in a quenched cell's gap can inflate them. In 99 chalcogenide cells the electronic constant was a median 6% above that of a method in VASP, and the static one 9%.", "electronic_dielectric_constant": 8.71, "static_dielectric_constant": 11.4, "mean_born_charges_e": {"As": 0.83, "Ge": 2.37, "Se": -1.3}}, "run_times": ["r²SCAN+rVV10 relaxation, perturbation theory with a field and Allen–Feldman sums in our DFT code (98 atoms): 806 s on 16 vCPUs (AMD EPYC)."]}